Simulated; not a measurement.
{"formula": "Ca6Rh2Au", "space_group": "Immm", "property": "electric field gradients and quadrupole couplings", "method": {"name": "r²SCAN", "program": "dft", "known_error": "These runs use the DFT code's usual PAW data, as the ground state did."}, "notes": ["The gradients are for atoms at rest. Vzz is the tensor's principal value of largest size. A coupling is the size of eQVzz/h, for the isotope's tabulated quadrupole moment Q (Stone, IAEA, INDC(NDS)-0833, 2021). A site's number counts its element's sites in the structure's order.", "Spin–orbit coupling is left out, which can move the gradients at and beside Au. In our tests it moved some heavy elements' by next to nothing, and Bi's in Bi₂Se₃ by over half.", "The gradients are those of the magnetic state, whose order, uneven filling of the orbitals or slight distortion can give a site a gradient or an asymmetry that the structure's symmetry forbids. Where it makes a site's atoms differ, the largest is given. An NQR line leaves out the hyperfine field of that order, which would split it."], "caution": "The crystal's structure or ground state is in some doubt; see the notes after the results.", "values": {"sites": {"Ca1": {"Vzz_1e21_V_per_m2": 2.81, "asymmetry": 0.43, "isotope": "43Ca", "quadrupole_coupling_size_MHz": 2.78, "highest_NQR_line_MHz": 0.583}, "Ca2": {"Vzz_1e21_V_per_m2": 1.39, "asymmetry": 0.25, "isotope": "43Ca", "quadrupole_coupling_size_MHz": 1.37, "highest_NQR_line_MHz": 0.293}, "Ca3": {"Vzz_1e21_V_per_m2": -3.78, "asymmetry": 0.05, "isotope": "43Ca", "quadrupole_coupling_size_MHz": 3.72, "highest_NQR_line_MHz": 0.798}, "Rh1": {"Vzz_1e21_V_per_m2": -9.07, "asymmetry": 0.2}, "Rh2": {"Vzz_1e21_V_per_m2": -2.75, "asymmetry": 0.55}, "Au1": {"Vzz_1e21_V_per_m2": -9.07, "asymmetry": 0.41, "Vzz_axis": "along a", "isotope": "197Au", "quadrupole_coupling_size_MHz": 120, "highest_NQR_line_MHz": 61.7}, "Au2": {"Vzz_1e21_V_per_m2": -37.0, "asymmetry": 0.1, "Vzz_axis": "along b (towards a neighbouring Rh)", "isotope": "197Au", "quadrupole_coupling_size_MHz": 489, "highest_NQR_line_MHz": 245}}}, "structure": {"cell": {"a": 9.568, "b": 9.569, "c": 10.673}, "sites": [["Ca", "8l", 0, 0.3058, 0.2453], ["Ca", "8m", 0.1764, 0, 0.1596], ["Ca", "8n", 0.2848, 0.3231, 0], ["Rh", "4g", 0, 0.1914, 0], ["Rh", "4i", 0, 0, 0.3759], ["Au", "2b", 0, 0.5, 0.5], ["Au", "2d", 0.5, 0, 0.5]], "relaxed_in": "r²SCAN", "starting_structure": "a calculated one from the Alexandria database"}, "ground_state": {"method": "r²SCAN", "program": "dft", "energy_above_hull_meV_per_atom": 45, "magnetic_order": "ferromagnetic"}, "notes_on_the_results": {"notes": ["The gradient at Au1 and Au2 is less sure than the known error says. Those of linear gold(I) were 11 to 38% too small, and those of square-planar gold(III) up to 1.9 mm/s off, most of all where the measured one is near zero.", "At Ca1, Ca2, Ca3, Rh1 and Rh2, a coarser mesh of k-points may change the gradient by up to a quarter, or by 0.04 × 10²¹ V/m² where it is small.", "The remaining notes are on the crystal's structure and ground state.", "DFT often gives a metal weak moments that the real one lacks, so this one's may not be real."]}, "run_times": {"this_property": ["r²SCAN single point with electric field gradients (18 atoms, 384 k-points, spin-polarised): 3.9 min on 16 vCPUs (Intel Xeon).", "r²SCAN single point with electric field gradients on a coarser k-mesh as a check (18 atoms, 192 k-points, spin-polarised): 95 s on 16 vCPUs (Intel Xeon).", "Together these used 87 vCPU-minutes."]}}